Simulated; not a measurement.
{"property": "adsorption energy", "adsorbate": "TiF4", "adsorbate_name": "titanium tetrafluoride", "adsorbate_formula": "F4Ti", "surface": "amorphous SiO₂ with 4.1 OH per nm²", "series": ["Adsorption of compounds of Ti on amorphous SiO₂ with 4.1 OH per nm², changing the ligands", "Adsorption of the compounds MF4 on amorphous SiO₂ with 4.1 OH per nm², changing the central atom M", "Adsorption of TiF4 on hydroxylated amorphous oxides, changing the oxide", "Adsorption of TiF4 on hydroxylated SiO₂, changing its form and face", "Adsorption of TiF4 on the metals, nitrides and oxides that meet in selective deposition, changing the surface"], "definition": "The energy of the slab with one adsorbate, less those of the relaxed clean slab and the free adsorbate, so that a negative one means binding. It has no zero-point, thermal or spin–orbit term.", "method": "Plane-wave PAW DFT, with a dipole correction and Gaussian smearing of 0.01 eV, extrapolated to none. r²SCAN+rVV10 relaxed the slabs at a cutoff of 570 eV with the Γ point. rev-vdW-DF2, RPBE-D3, HSE06-D3 and ωB97M-V are self-consistent single points on those structures, at 510 eV (570 for ωB97M-V). D3 is the dftd3 library's, with zero damping for RPBE and Becke–Johnson damping for HSE06. The free adsorbate is in a box, at Γ. The DFT code's cutoffs are the middle of a smooth edge, and its single points have its search for lower electronic states. The slab's runs have no spin, and that with the adsorbate was tested for a magnetic state.", "slab": "The slab was cut from a glass that the learned potential PET-MAD-S 1.6 quenched from the melt, and that r²SCAN+rVV10 relaxed to zero stress. Its lower part is held, and the cut bonds there are capped with H or OH. That potential chose which silanols to condense, and annealed the top, and r²SCAN+rVV10 then chose among several forms. Its cell has 60 O, 29 Si and 12 H, and one adsorbate on one side, which is 0.69 per nm².", "search": "The learned potential PET-MAD with D3 and another learned potential proposed poses from 208 starts and 48 further moves. DFT took a few steps in 10 trials, and went on to relax 4. The search was for the whole molecule, and didn't look for its reactions, whose products may lie much lower. Starts were put in contact, so a barrier may lie between the gas and a structure here.", "known_errors": "Against 14 measured energies of small molecules on hydroxylated silica, r²SCAN+rVV10 failed our check. It missed them by 0.51 eV on average (95% of their mean), mostly binding too strongly, and changes between like cases by 0.30 eV (326%). The other methods' errors in the energies were 83% in rev-vdW-DF2, 78% in RPBE-D3, 101% in HSE06-D3 and 93% in ωB97M-V. All but one of those cases set a powder against the best site of a small patch of glass, which has deep hollows and strained Si. They leave out additions across a Si–O bond, by a rule made after the first results. On quartz, the one crystal, r²SCAN+rVV10's error was 5%. None of those adsorbates had F or Ti. In 76 adsorptions of molecules on silicon and, less often, its oxide and nitride, mostly weak ones, the mean differences from our values corrected to CCSD(T) were 8% (0.05 eV) for r²SCAN+rVV10, 10% for rev-vdW-DF2, 12% for ωB97M-V, 15% for RPBE-D3 and 17% for HSE06-D3. In 70 random cases, two searches that were at least as thorough as this one differed by over 0.05 eV in five (by up to 1.2 eV, or about 50%), and in a sixth only one of them found a minimum with the molecule whole. So a lower structure is missed in a few per cent or more. In 25 cases, 1.3 to 2 times the area moved the energy by 0.02 eV on average (1%), and 0.19 at most. In 27 cases on nine crystalline faces, a slab half as thick again moved it by 0.01 eV on average (1%) and 0.08 at most, but on rutile TiO₂(110) the thickness moved it by up to 0.3 eV (12%). ", "notes": ["This is one patch of 1.5 nm² of one glass, whose sites differ from each other and from other patches'. It has strained small rings, and hollows about 5 Å deep.", "Relaxed again without the adsorbate, the slab ended 0.02 eV below its first form in r²SCAN+rVV10, and the energies count from that lower one.", "The energies here count from a higher, metastable form."], "adsorption_energy_eV": {"r²SCAN+rVV10": -1.15, "rev-vdW-DF2": -0.77, "RPBE-D3": -0.59, "HSE06-D3": -0.94, "ωB97M-V": -1.05}, "agreement": "The 5 functionals agree on the sign. They span 0.56 eV, or 49% of r²SCAN+rVV10's value.", "log10_of_the_desorption_rate_per_s": {"about": "Only an estimate, which takes the binding energy for the barrier. Its prefactor of 1e16 per second is assumed, and could be off by two or three powers of ten. Each 0.1 eV of error in the energy is about another, and r²SCAN+rVV10 mostly binds too strongly, so the true rate is probably higher, and may lie outside the range. A reaction may come first.", "150 °C": {"r²SCAN+rVV10": 2, "range_over_the_functionals": [2, 9]}, "300 °C": {"r²SCAN+rVV10": 6, "range_over_the_functionals": [6, 11]}}, "in_r²SCAN+rVV10": {"geometry": {"about": "A bond here is a distance within 0.4 Å of the sum of two covalent radii, or 0.3 Å with H.", "binding": "Its Ti is bonded to 2 O of the surface. It accepts 2 hydrogen bonds.", "bonds_to_the_surface": {"adsorbate Ti (which had bonds to 4 F) to surface O (which had bonds to 1 H and 1 Si)": {"ang": [2.21, 2.27], "bond_index_ICOBI": [0.25, 0.22]}}, "hydrogen_bonds_ang": [{"surface O–H···F": 1.89}, {"surface O–H···F": 2.05}], "height_of_its_lowest_F_over_the_outermost_O_ang": 0.36, "its_most_changed_bonds_free_and_adsorbed_ang": {"Ti–F": [[1.748, 1.867], [1.748, 1.783], [1.748, 1.779], [1.748, 1.75]]}, "largest_move_in_the_slab_but_for_H_ang": {"O": 0.25}, "shortest_distance_to_its_periodic_images_ang": 8.77}, "parts_of_the_energy_eV": {"straining_the_slab": 0.52, "straining_the_adsorbate": 0.97, "joining_the_two_in_those_shapes": -2.64}, "rVV10's_term_within_the_whole_eV": -0.24, "bader_charges_e": {"net_on_the_adsorbate's_atoms": -0.12, "at_its_closest_bonds_before_and_after": {"adsorbate Ti (which had bonds to 4 F)": [2.42, 2.47], "surface O (which had bonds to 1 H and 1 Si)": [-1.47, -1.43]}}, "dipole_of_the_free_adsorbate_debye": 0.0, "shift_of_the_vacuum_level_on_adsorption_eV": 0.89, "vibrations": {"about": "Harmonic and unscaled. The slab is fixed but for atoms bonded to the adsorbate (unless 6.5 or more times as heavy as their partner), so some modes are partly the slab's. The zero-point change is with all of it fixed. The adsorbed list has only modes with over 12% of their kinetic energy on the adsorbate, so it may lack the Ti–O stretching against the surface, in which mostly the slab's lighter atom moves. Modes against the surface are rough, and those under 100 cm⁻¹ aren't listed.", "free_per_cm": [801, 798, 798, 707, 214, 213, 213, 188, 188], "adsorbed_per_cm": [752, 718, 701, 662, 561, 325, 297, 281, 259, 243, 211, 197, 187, 124, 107], "change_of_zero_point_energy_on_adsorption_eV": 0.03}, "other_relaxed_structures": [{"binding": "Its Ti is bonded to 1 O of the surface. It accepts 1 hydrogen bond.", "closest_bonds": ["adsorbate Ti (which had bonds to 4 F) to surface O (which had bonds to 1 H and 1 Si), 2.17 Å"], "energy_from_the_same_zero_eV": -1.0}, {"binding": "No atom of it is within bonding distance of the surface. It accepts 2 hydrogen bonds.", "energy_from_the_same_zero_eV": -0.59}], "structure": {"about": "In Å, from the slab's nearest atom, with z along the outward normal.", "cell_ang": [[12.048, 0.0, 0.0], [-0.184, 12.041, 0.0], [0.0, 0.0, 28.0]], "adsorbate": ["Ti -1.25 3.21 1.00", "F 0.00 2.92 2.20", "F -0.94 1.64 0.04", "F -1.37 4.98 1.15", "F -2.70 2.58 1.83"], "nearest_atoms_of_the_slab": ["H 0.00 0.00 0.00", "H -3.61 1.23 0.58", "H 0.34 2.95 -1.03", "O 0.17 3.79 -0.58", "O -2.66 3.59 -0.73", "H -3.30 2.84 -0.70", "O 0.14 -0.78 -0.56", "O -3.91 1.39 -0.32", "O -1.42 5.67 -1.63", "O -2.36 -0.54 -1.49", "Si 0.08 5.13 -1.55", "Si -0.80 -0.83 -1.85", "Si -2.87 4.94 -1.62", "O -0.42 0.31 -2.94", "O 1.06 6.27 -0.94", "Si -3.74 0.32 -1.53", "O -4.00 5.87 -0.98"]}}, "orbital_levels_from_the_vacuum_eV": {"about": "A thin slab's edges differ from a thick crystal's, and may be those of either face. An empty level within 1.2 eV of the vacuum is left out.", "r²SCAN+rVV10": {"free_adsorbate": {"highest_filled": -10.9, "lowest_empty": -3.96}, "clean_slab_on_the_mesh": {"highest_filled": -7.92, "lowest_empty": -1.74}, "with_the_adsorbate_on_the_mesh": {"highest_filled": -8.97, "lowest_empty": -4.18, "shares_of_those_on_the_adsorbate": [0.01, 0.96]}}, "HSE06": {"free_adsorbate": {"highest_filled": -12.09, "lowest_empty": -3.48}, "clean_slab_on_the_mesh": {"highest_filled": -8.86, "lowest_empty": -1.55}, "with_the_adsorbate_on_the_mesh": {"highest_filled": -9.95, "lowest_empty": -3.66, "shares_of_those_on_the_adsorbate": [0.01, 0.95]}}}, "runs_below": "They are those on the slab with its adsorbate, and any that ran out of memory. The references' had like inputs, and are left out with their warnings. The first steps were stopped after six on purpose, which the DFT code can call a failure.", "run_times": ["relaxations with a learned potential, and not DFT (106 atoms): 43 s on one shared H100.", "search for poses with the learned potential PET-MAD-S 1.6.0 and D3 (106 atoms): 1,013 s on 16 vCPUs (Intel Xeon).", "r²SCAN+rVV10 first steps from several poses in the DFT code, 3 runs (106 atoms): 247 to 410 s each on 8 vCPUs (AMD EPYC).", "r²SCAN+rVV10 relaxation, 3 runs (106 atoms): 27 to 98 s each on 8 vCPUs (AMD EPYC).", "r²SCAN+rVV10 forces at displaced structures, for vibrations, in the DFT code (106 atoms): 934 s on 8 vCPUs (AMD EPYC).", "r²SCAN+rVV10 single point, 3 runs (106 atoms): 102 to 166 s each on 8 vCPUs (AMD EPYC).", "rev-vdW-DF2 and RPBE single points (106 atoms): 34 s on 8 vCPUs (AMD EPYC).", "HSE06 single point (106 atoms): 11 s on one H200.", "ωB97M-V single point (106 atoms): 17 s on one H200."]}